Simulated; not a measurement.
{"formula": "C7H5O2Cl", "space_group": "P2_1", "property": "band gap", "method": {"name": "HSE06, without phonons or spin–orbit coupling, but for the values that name the coupling", "program": "dft", "known_error": ""}, "notes": ["HSE06's band edges were sought on its k-mesh, at points where the ground state's bands lie at or near their edges, and where its own levels pointed to a narrower gap. So a place that symmetry doesn't fix is usually taken from those bands, and is only rough.", "Coordinates of k are in the reciprocal axes of the conventional cell."], "values": {"band_gap_eV": 3.45, "gap_type": "indirect, but nearly direct", "valence_top_at": "near k = (0.29, 0.4, −0.5)", "conduction_bottom_at": "zone-boundary point k = (0.5, 0.5, 0)", "least_direct_gap_eV": 3.46, "least_direct_gap_at": "near k = (0.5, 0.47, −0.5)", "band_gap_with_spin_orbit_eV": 3.45}, "structure": {"cell": {"a": 3.701, "b": 5.534, "c": 15.068, "beta": 93.23}, "sites": [["C", "2a", 0.0106, 0, 0.2031], ["C", "2a", 0.0527, 0.0647, 0.2926], ["C", "2a", 0.1258, 0.153, 0.1382], ["C", "2a", 0.2173, 0.2881, 0.316], ["C", "2a", 0.2603, 0.3635, 0.4079], ["C", "2a", 0.2874, 0.3734, 0.1615], ["C", "2a", 0.3358, 0.4417, 0.2493], ["H", "2a", 0.0211, 0.4794, 0.5872], ["H", "2a", 0.117, 0.3298, 0.8151], ["H", "2a", 0.0892, 0.1021, 0.0689], ["H", "2a", 0.396, 0.5385, 0.421], ["H", "2a", 0.4631, 0.6116, 0.2687], ["O", "2a", 0.0662, 0.4107, 0.6473], ["O", "2a", 0.1518, 0.243, 0.4699], ["Cl", "2a", 0.4276, 0.5598, 0.077]], "relaxed_in": "r²SCAN+rVV10", "starting_structure": "a measured one from the Crystallography Open Database"}, "ground_state": {"method": "r²SCAN+rVV10", "program": "dft", "energy_above_hull_meV_per_atom": 265, "band_gap_eV": 2.64, "magnetic_order": "none"}, "notes_on_the_results": {"notes": ["Spin–orbit coupling doesn't change the gap in r²SCAN on this structure, and so is taken not to change HSE06's.", "The remaining notes are on the crystal's structure and ground state.", "Its volume ends 7% smaller than in the measured structure from which it began. The calculation leaves out thermal and zero-point expansion."]}, "run_times": {"this_property": ["HSE06 single point with band energies (30 atoms, 30 k-points, bands at 8 k-points): 33 s on 16 vCPUs (AMD EPYC).", "r²SCAN single point (30 atoms, 30 k-points): 16 s on 4 vCPUs (AMD EPYC).", "r²SCAN single point (30 atoms, 140 k-points): 14 s on 16 vCPUs (AMD EPYC).", "r²SCAN single point with band energies, 3 runs (30 atoms, 30 k-points): from 10 s (bands at 33 k-points) to 14 s (bands at 72 k-points) on 16 vCPUs (AMD EPYC), summing to 37 s.", "r²SCAN+SOC single point with band energies (30 atoms, 30 k-points, with a search for the band edges over many further k-points): 59 s on 16 vCPUs (AMD EPYC).", "Together these used 39 vCPU-minutes.", "Of these, the runs added for a study of the band edges with spin–orbit coupling (methods run: r²SCAN, r²SCAN+SOC) used 30 vCPU-minutes.", "A calculation may also rest on runs that weren't added for it."]}}